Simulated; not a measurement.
{"formula": "SrGeS2", "space_group": "C2/m", "property": "band gap", "method": {"name": "HSE06, without phonons or spin–orbit coupling, but for the values that name the coupling", "program": "dft", "known_error": "In our tests on 27 semiconductors to which it gave under 1 eV, HSE06 missed the measured gap by 0.2 eV on average."}, "notes": ["Coordinates of k are in the reciprocal axes of the conventional cell."], "structure": {"cell": {"a": 13.946, "b": 4.342, "c": 7.658, "beta": 101.63}, "sites": [["Sr", "2a", 0, 0, 0], ["Sr", "2d", 0, 0.5, 0.5], ["Ge", "4i", 0.2491, 0, 0.5879], ["S", "4i", 0.1171, 0, 0.7067], ["S", "4i", 0.3885, 0, 0.7917]], "relaxed_in": "r²SCAN+rVV10", "starting_structure": "a calculated one from the Alexandria database"}, "values": {"band_gap_eV": 0.88, "gap_type": "indirect", "valence_top_at": "zone-boundary point k = (0, 0, 0.5)", "conduction_bottom_at": "zone-boundary point k = (1, 0, 0)", "least_direct_gap_eV": 0.93, "least_direct_gap_at": "zone-boundary point k = (0, 0, 0.5)", "band_gap_with_spin_orbit_eV": 0.88}, "ground_state": {"method": "r²SCAN+rVV10", "program": "dft", "energy_above_hull_meV_per_atom": 100, "band_gap_eV": 0.41, "magnetic_order": "none"}, "notes_on_the_results": {"notes": ["Spin–orbit coupling doesn't change the gap in r²SCAN on this structure, and so is taken not to change HSE06's."]}, "run_times": {"this_property": ["HSE06 single point with band energies (8 atoms, 72 k-points, bands at 2 k-points): 23 s on 16 vCPUs (Intel Xeon).", "r²SCAN single point, 2 runs (8 atoms): 11 s (48 k-points) and 21 s (200 k-points) on 4 vCPUs (Intel Xeon).", "r²SCAN single point with band energies (8 atoms, 108 k-points, bands at 165 k-points): 9 s on 16 vCPUs (Intel Xeon).", "r²SCAN single point with band energies (8 atoms, 108 k-points, bands at 10 k-points): 16 s on 4 vCPUs (Intel Xeon).", "r²SCAN+SOC single point with band energies (8 atoms, 72 k-points, with a search for the band edges over many further k-points): 10 s on 16 vCPUs (Intel Xeon).", "Together these used 14 vCPU-minutes.", "Of these, the runs added for a study of the band edges with spin–orbit coupling (methods run: r²SCAN, r²SCAN+SOC) used 8.3 vCPU-minutes.", "A calculation may also rest on runs that weren't added for it."]}}